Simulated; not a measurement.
{"formula": "GaV4S8", "space_group": "F-43m", "property": "relaxed structure and ground state", "method": {"name": "SCAN", "program": "VASP 6.6.1", "in_general": "The crystal is relaxed with density functional theory in VASP, a plane-wave PAW code, using SCAN, a meta-GGA functional, with spin. DFT starts from a learned potential's guess (PET-MAD or PET-OMat) where that lies near the starting structure, and from the starting structure too where the guess goes far. A few collinear magnetic orders are tried wherever a moment survives, and the relaxation keeps the starting symmetry unless such an order lowers it. All this is at 0 K, for perfectly ordered crystals, without zero-point energy, spin–orbit coupling, a Hubbard U or long-range dispersion forces. VASP gives the energies, forces and stresses, and our own optimiser moves the atoms and the cell, with the stress corrected for the finite cutoff.", "caveats": ["The ground state's runs didn't search the filling of the open d or f shell, so a state of lower energy, perhaps with a gap, may have been missed."]}, "notes": ["The V ions lie on a symmetry axis with their d level partly filled, and no run started from a Jahn–Teller distortion that alternates from ion to ion. So SCAN could have missed a gap that needs such a distortion, or an order of the orbitals or charges."], "structure": {"cell": {"a": 9.682}, "sites": [["Ga", "4a", 0, 0, 0], ["V", "16e", 0.3943, 0.3943, 0.3943], ["S", "16e", 0.1358, 0.1358, 0.1358], ["S", "16e", 0.6289, 0.6289, 0.6289]], "relaxed_in": "SCAN", "starting_structure": "a measured one from the Crystallography Open Database", "before_relaxation": {"space_group": "F-43m", "cell": {"a": 9.661}, "sites": [["Ga", "4a", 0, 0, 0], ["V", "16e", 0.394, 0.394, 0.394], ["S", "16e", 0.1358, 0.1358, 0.1358], ["S", "16e", 0.6293, 0.6293, 0.6293]]}}, "values": {"volume_Å3_per_atom": 17.46, "density_g_per_cm3": 3.88, "formation_energy_eV_per_atom": -1.125, "band_gap_eV": 0.0, "magnetic_order": "ferromagnetic", "net_spin_moment_μB_per_formula_unit": 5.0, "largest_atomic_spin_moment_μB": 1.15}, "measured": ["Measured at an unlisted temperature: a = 9.661 Å (Pocha et al., Chemistry of Materials 12, 2882, 2000; COD 4002263). The relaxed volume is 0.7% larger. In the measured cell, the relaxed fractional coordinates put every atom within 0.01 Å of its measured place."], "notes_on_the_results": {"notes": ["Relaxed GaV₄S₈: space group F-43m, 13 atoms in the primitive cell, 17.46 Å³ per atom, 3.88 g/cm³", "Neighbours: Ga has 4 S at 2.28 Å [GaS₄ tetrahedron]. V has 6 S (3 at 2.29 and 3 at 2.54 Å) and 3 V at 2.89 Å [VS₆ octahedron, uneven bonds, angles 76 to 101°]. S1 has 1 Ga at 2.28 Å and 3 V at 2.54 Å. S2 has 3 V at 2.29 Å.", "Formation energy: −1.125 eV per atom, from α-Ga (space group Cmce), bcc V (space group Im-3m, ferromagnetic in SCAN, unlike the real metal) and orthorhombic S₈ (space group Fddd).", "Magnetism: ferromagnetic, with a net moment of 5.00 μB per formula unit (μ₀M = 0.257 T). The moments within atomic spheres, whose radii are about 0.4 of each atom's shortest bond and so grow with it, are V 1.15, S1 −0.04, S2 −0.09 μB.", "This is the lowest state found from six collinear starts. On the structure relaxed from parallel spins, rougher runs with fewer k-points give the states these energies in meV per V, by the share of V–V pairs that are opposed: parallel, 0; none at 2.89 Å, 2/3 at 3.95 Å and 2/3 at 5.95 Å, +12.8; 2/3 at 2.89 Å, none at 3.95 Å and 2/3 at 5.95 Å, +94; 2/3 at 2.89 Å, 2/3 at 3.95 Å and 1/3 at 5.95 Å, +102. With each relaxed and with the full k-points, the best other state lies 12.5 meV per V higher. The list leaves out further states, from +103 up.", "Band gap (SCAN): none, as the valence and conduction bands overlap, by at least 0.24 eV. The density of states at the Fermi level, averaged over about 0.1 eV, is 0.17 per eV per atom. Its spin polarisation is 100%, in favour of the minority spin. It is a half-metal: the majority spin has a gap of 1.16 eV, with the Fermi level 0.74 eV above the gap's lower edge."]}, "run_times": {"this_calculation": ["VASP, SCAN single point, 4 runs (13 atoms, light settings): from 4.4 min (5×5×5 k-mesh) to 49 min (5×5×5 k-mesh, spin-polarised) on 4 vCPUs, summing to 90 min.", "VASP, SCAN single point, 6 runs (spin-polarised): from 8.5 min (13 atoms, 6×6×6 k-mesh) to 32 min (26 atoms, 64 k-points, light settings) on 16 vCPUs, summing to 1.9 h.", "The learned potential PET-OMat, finite-difference Hessian to precondition DFT's relaxation, 3 runs: from 8 s (26 atoms) to 11 s (13 atoms) on 4 vCPUs (AMD EPYC), summing to 27 s.", "VASP, SCAN relaxation, 2 runs (spin-polarised): 32 min (13 atoms, 5×5×5 k-mesh, 6 steps) and 38 min (26 atoms, 36 k-points, 3 steps) on 16 vCPUs (AMD EPYC).", "VASP, SCAN relaxation (26 atoms, 75 k-points, spin-polarised, 10 steps): 2.2 h on 32 vCPUs (Intel Xeon).", "VASP, SCAN single point with band energies (13 atoms, 6×6×6 k-mesh, bands at 129 k-points, spin-polarised): 38 min on 16 vCPUs (AMD EPYC).", "Together these used 137 vCPU-hours."]}}